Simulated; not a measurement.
{"material": "amorphous La₀.₉Ti₀.₁O₁.₅₅ on GaP", "family": "amorphous insulators on silicon, germanium and other cubic channels", "design": {"channel": "GaP", "host": "La", "guest": "Ti", "share": 0.1, "nitrogen": 0}, "what": "one periodic stack of amorphous La₀.₉Ti₀.₁O₁.₅₅ and GaP(001), with two interfaces", "formula": "Ga48La38Ti4O77P40", "method": "A stack is periodic, with two abrupt interfaces on GaP(001), and has no native oxide, interlayer, hydrogen or fixed charge. Both of the channel's faces end in Ga. The insulator has just enough extra anions to take the electrons of the faces' cut bonds. The insulator was melted and quenched between the faces by the learned potential PET-MAD, with every mass set to 25 u, under restraints that keep the channel whole, its back bonds free of anions, the anions apart and the film unpolarised. Then r²SCAN relaxed it for up to about eight steps at one k-point, with the channel's inner planes held, and lined up the two sides by the potentials at their atoms. The insulator's edges are medians over 6 cells of the glass alone, which PET-MAD quenched and r²SCAN relaxed. They are from PBE0 with 1/ε∞ of exact exchange, in one snapshot of PET-MAD's zero-point and 300 K vibrations. The channel's edges are HSE06's at r²SCAN's lattice, with the valence edge raised as spin–orbit coupling raises r²SCAN's. The code is our DFT code, but for the channel's lattice and spin–orbit shift and the glass's ε∞, which are VASP's.", "check_against_measurements": {"summary": "This method failed its check, against internal photoemission from one group on 12 channels and photoemission from seven groups on silicon. Between channels, a change in the insulator's conduction edge over the channel's valence edge was 0.68 eV off (root mean square), where 0.5 was allowed and predicting no change gives 0.70. A change of insulator was 0.69 eV off for electrons, against 0.64, and 0.87 for holes, against 0.92. Without silica, both were about twice as far off as predicting no change. Against internal photoemission, the conduction edges of insulators other than silica lay 0.5 eV too low on silicon, on average, and 0.5 eV too high on germanium. Barriers for holes were 0.7 eV too high on average, and Al₂O₃'s and HfO₂'s on silicon 0.9 to 2.3 eV too high. Nine of the alloy channels weren't compared, SiGe among them. The channel's gap, which the barrier for electrons subtracts, is unchecked, as are the density, the permittivity and the bonds.", "properties": {}}, "caveats": ["The potential feels no long-range field, and it sets where the ions near the interface end up, and so the interface's dipole. Melting eight pairs again in r²SCAN moved their mean barriers by up to 0.7 eV, and the standard errors leave that out.", "A stack has a gap if r²SCAN gives it over 0.3 eV at its one k-point. The others are averaged in, and the mean is unsound if they are the majority.", "By our own rule, a cell is partly crystallised if its cations' strongest Bragg peak is over half a perfect crystal's. Glassy ones have 0.15 to 0.4 of it, and some lie between.", "The hybrid's gaps of these glasses can miss those of real films by about 2 eV either way. Silica's is 9.9 eV against a measured 8.9 (Afanas'ev and Stesmans, 2000)."], "this_stack": {"electron_barrier_ev": 1.858, "hole_barrier_ev": 1.02, "r2scan_gap_at_one_k_point_ev": 2.099}, "mean_of_all_stacks": {"electron_barrier_ev": 1.304, "hole_barrier_ev": 1.574, "percent_with_a_gap": 100.0}, "partly_crystallised": false, "strongest_bragg_peak_of_the_cations": 0.327, "mean_atom_of_the_channel_faces": {"bonds_to_insulator_anions": 1.875, "bonds_to_insulator_cations": 0.0, "bonds_along_the_face": 0.0, "share_with_under_four_bonds": 0.125}, "largest_force_left_ev_angstrom": 0.045, "quench_ps": 13.8, "structure_from_learned_potential": {"lattice_angstrom": [[10.9, 0.0, 0.0], [0.0, 10.9, 0.0], [0.0, 0.0, 33.629]], "sites_fractional": [["Ga", 0.9803, 0.9781, 0.3893], ["Ga", 0.2535, 0.2705, 0.4079], ["Ga", 0.031, 0.5172, 0.4042], ["Ga", 0.2523, 0.7357, 0.407], ["Ga", 0.4686, 0.9532, 0.4094], ["Ga", 0.7954, 0.2998, 0.4079], ["Ga", 0.4989, 0.4793, 0.4067], ["Ga", 0.7753, 0.7653, 0.4048], ["P", 0.1339, 0.3788, 0.363], ["P", 0.3706, 0.1176, 0.3712], ["P", 0.1366, 0.8676, 0.3639], ["P", 0.3846, 0.6196, 0.3663], ["P", 0.6366, 0.3746, 0.3665], ["P", 0.8756, 0.1403, 0.3649], ["P", 0.6241, 0.8712, 0.3669], ["P", 0.8856, 0.6281, 0.3658], ["Ga", 0.0053, 0.2551, 0.3232], ["Ga", 0.2542, 0.0039, 0.3244], ["Ga", 0.0018, 0.7498, 0.3228], ["Ga", 0.2572, 0.5034, 0.3236], ["Ga", 0.4995, 0.2447, 0.3268], ["Ga", 0.7451, 0.0019, 0.3252], ["Ga", 0.5032, 0.7493, 0.3245], ["Ga", 0.7546, 0.5051, 0.3245], ["P", 0.125, 0.125, 0.2836], ["P", 0.375, 0.375, 0.2836], ["P", 0.125, 0.625, 0.2836], ["P", 0.375, 0.875, 0.2836], ["P", 0.625, 0.125, 0.2836], ["P", 0.875, 0.375, 0.2836], ["P", 0.625, 0.625, 0.2836], ["P", 0.875, 0.875, 0.2836], ["Ga", 0.0, 0.0, 0.2431], ["Ga", 0.25, 0.25, 0.2431], ["Ga", 0.0, 0.5, 0.2431], ["Ga", 0.25, 0.75, 0.2431], ["Ga", 0.5, 0.0, 0.2431], ["Ga", 0.75, 0.25, 0.2431], ["Ga", 0.5, 0.5, 0.2431], ["Ga", 0.75, 0.75, 0.2431], ["P", 0.125, 0.375, 0.2026], ["P", 0.375, 0.125, 0.2026], ["P", 0.125, 0.875, 0.2026], ["P", 0.375, 0.625, 0.2026], ["P", 0.625, 0.375, 0.2026], ["P", 0.875, 0.125, 0.2026], ["P", 0.625, 0.875, 0.2026], ["P", 0.875, 0.625, 0.2026], ["Ga", 0.0, 0.25, 0.1621], ["Ga", 0.25, 0.0, 0.1621], ["Ga", 0.0, 0.75, 0.1621], ["Ga", 0.25, 0.5, 0.1621], ["Ga", 0.5, 0.25, 0.1621], ["Ga", 0.75, 0.0, 0.1621], ["Ga", 0.5, 0.75, 0.1621], ["Ga", 0.75, 0.5, 0.1621], ["P", 0.125, 0.125, 0.1215], ["P", 0.375, 0.375, 0.1215], ["P", 0.125, 0.625, 0.1215], ["P", 0.375, 0.875, 0.1215], ["P", 0.625, 0.125, 0.1215], ["P", 0.875, 0.375, 0.1215], ["P", 0.625, 0.625, 0.1215], ["P", 0.875, 0.875, 0.1215], ["Ga", 0.0053, 0.9973, 0.0817], ["Ga", 0.2525, 0.2485, 0.0815], ["Ga", 0.0014, 0.4976, 0.0824], ["Ga", 0.2557, 0.7494, 0.0806], ["Ga", 0.4992, 0.9982, 0.08], ["Ga", 0.7527, 0.2448, 0.0809], ["Ga", 0.4992, 0.503, 0.0805], ["Ga", 0.7495, 0.7492, 0.0823], ["P", 0.1296, 0.3771, 0.0423], ["P", 0.3651, 0.1199, 0.039], ["P", 0.1385, 0.8842, 0.0378], ["P", 0.3803, 0.6296, 0.0362], ["P", 0.6231, 0.3745, 0.0408], ["P", 0.8824, 0.1164, 0.0414], ["P", 0.627, 0.8661, 0.0409], ["P", 0.8698, 0.6218, 0.0401], ["Ga", 0.9978, 0.2557, 0.005], ["Ga", 0.2757, 0.9821, 0.989], ["Ga", 0.0354, 0.7203, 0.0143], ["Ga", 0.2312, 0.516, 0.0011], ["Ga", 0.5141, 0.225, 0.0041], ["Ga", 0.745, 0.0012, 0.0031], ["Ga", 0.4913, 0.775, 0.9941], ["Ga", 0.7747, 0.4644, 0.0008], ["O", 0.9944, 0.3738, 0.7692], ["O", 0.4903, 0.8303, 0.7013], ["O", 0.9165, 0.8383, 0.5315], ["La", 0.2964, 0.8736, 0.7328], ["La", 0.4933, 0.7332, 0.8705], ["La", 0.1725, 0.6144, 0.6473], ["O", 0.4744, 0.6055, 0.5316], ["O", 0.71, 0.7331, 0.8729], ["La", 0.1363, 0.9682, 0.8754], ["O", 0.9232, 0.4006, 0.4271], ["O", 0.8996, 0.0637, 0.7815], ["O", 0.3697, 0.0826, 0.7481], ["La", 0.8066, 0.4788, 0.7439], ["La", 0.994, 0.8648, 0.7709], ["O", 0.7435, 0.2514, 0.4578], ["O", 0.7861, 0.2749, 0.72], ["O", 0.5436, 0.0239, 0.4533], ["La", 0.1316, 0.2736, 0.6247], ["O", 0.2503, 0.1519, 0.861], ["O", 0.3834, 0.6658, 0.8089], ["O", 0.1937, 0.2562, 0.7016], ["O", 0.6589, 0.4866, 0.7923], ["O", 0.5083, 0.5041, 0.8831], ["O", 0.2848, 0.4613, 0.9525], ["La", 0.4258, 0.8849, 0.639], ["O", 0.1675, 0.2565, 0.4572], ["O", 0.0609, 0.2086, 0.9578], ["La", 0.5043, 0.4823, 0.9479], ["La", 0.9892, 0.1845, 0.7294], ["La", 0.7618, 0.138, 0.6475], ["O", 0.1205, 0.6305, 0.9793], ["O", 0.3611, 0.8395, 0.4351], ["O", 0.232, 0.9018, 0.8124], ["La", 0.8038, 0.0194, 0.8401], ["O", 0.7313, 0.7351, 0.4555], ["O", 0.8784, 0.498, 0.5131], ["La", 0.4683, 0.188, 0.5976], ["La", 0.6878, 0.6167, 0.5079], ["La", 0.8517, 0.5803, 0.6427], ["O", 0.2238, 0.0239, 0.9397], ["O", 0.7536, 0.9362, 0.9522], ["O", 0.972, 0.1707, 0.6615], ["La", 0.5741, 0.0538, 0.9264], ["Ti", 0.3686, 0.6648, 0.5683], ["La", 0.4435, 0.4493, 0.7732], ["O", 0.2357, 0.8201, 0.6679], ["O", 0.7321, 0.012, 0.7027], ["O", 0.0925, 0.975, 0.7205], ["O", 0.1062, 0.2515, 0.5414], ["O", 0.8838, 0.3566, 0.9813], ["O", 0.8897, 0.0077, 0.6025], ["O", 0.3751, 0.8308, 0.5697], ["O", 0.8569, 0.4173, 0.8582], ["La", 0.6483, 0.3698, 0.8503], ["Ti", 0.3452, 0.1877, 0.7054], ["O", 0.7085, 0.1773, 0.8861], ["O", 0.3813, 0.0887, 0.6635], ["La", 0.6936, 0.8018, 0.7136], ["O", 0.4906, 0.9491, 0.8733], ["O", 0.2558, 0.0583, 0.5136], ["O", 0.2576, 0.7482, 0.8756], ["O", 0.5409, 0.5098, 0.4593], ["La", 0.7526, 0.854, 0.5885], ["La", 0.4196, 0.0741, 0.8205], ["O", 0.6403, 0.8428, 0.5259], ["La", 0.4469, 0.9323, 0.511], ["La", 0.539, 0.2327, 0.4732], ["La", 0.1417, 0.5839, 0.9055], ["La", 0.0454, 0.0096, 0.5493], ["O", 0.5964, 0.0079, 0.6151], ["O", 0.1561, 0.6094, 0.4328], ["O", 0.7154, 0.5175, 0.9532], ["O", 0.169, 0.7254, 0.7632], ["O", 0.0123, 0.5567, 0.6932], ["La", 0.4865, 0.4584, 0.663], ["La", 0.6352, 0.1471, 0.7467], ["Ti", 0.2315, 0.7228, 0.8196], ["O", 0.9597, 0.863, 0.8399], ["O", 0.4234, 0.9151, 0.975], ["O", 0.6862, 0.5567, 0.6913], ["La", 0.0517, 0.941, 0.6507], ["O", 0.6412, 0.1269, 0.9891], ["O", 0.5261, 0.1226, 0.5296], ["O", 0.5389, 0.7053, 0.9461], ["O", 0.2291, 0.6098, 0.5442], ["O", 0.3828, 0.3636, 0.428], ["O", 0.3924, 0.6286, 0.6208], ["O", 0.7892, 0.7802, 0.6554], ["O", 0.6112, 0.2936, 0.6287], ["La", 0.3351, 0.5151, 0.4847], ["O", 0.3392, 0.3388, 0.6276], ["O", 0.4658, 0.2552, 0.9511], ["O", 0.8839, 0.8934, 0.4223], ["O", 0.9483, 0.6598, 0.9055], ["O", 0.6257, 0.0123, 0.7979], ["La", 0.9371, 0.3083, 0.4917], ["O", 0.0341, 0.7391, 0.6156], ["La", 0.8784, 0.639, 0.8395], ["La", 0.9976, 0.6304, 0.5525], ["La", 0.7725, 0.7223, 0.9371], ["O", 0.4734, 0.2969, 0.7156], ["O", 0.5248, 0.2608, 0.8056], ["La", 0.1465, 0.5119, 0.7467], ["Ti", 0.2294, 0.2185, 0.5074], ["O", 0.3608, 0.3236, 0.5138], ["O", 0.8476, 0.7067, 0.7661], ["O", 0.9833, 0.1291, 0.8684], ["O", 0.9146, 0.0975, 0.5053], ["O", 0.0396, 0.4791, 0.609], ["O", 0.1081, 0.3738, 0.8924], ["La", 0.2448, 0.2415, 0.9281], ["La", 0.0973, 0.301, 0.8293], ["O", 0.3367, 0.525, 0.7117], ["La", 0.902, 0.281, 0.9122], ["La", 0.7844, 0.9422, 0.484], ["O", 0.788, 0.6405, 0.5785], ["O", 0.1087, 0.6034, 0.831], ["O", 0.1584, 0.064, 0.6078], ["O", 0.2578, 0.3842, 0.7929]]}, "structure_after_r2scan": {"lattice_angstrom": [[10.9, 0.0, 0.0], [0.0, 10.9, 0.0], [0.0, 0.0, 33.629]], "sites_fractional": [["Ga", 0.9775, 0.9781, 0.3906], ["Ga", 0.2477, 0.2673, 0.4068], ["Ga", 0.0262, 0.5143, 0.4034], ["Ga", 0.2479, 0.7348, 0.4065], ["Ga", 0.4636, 0.953, 0.4089], ["Ga", 0.7895, 0.2992, 0.4066], ["Ga", 0.4933, 0.4763, 0.4072], ["Ga", 0.7697, 0.7628, 0.4044], ["P", 0.1313, 0.3785, 0.3617], ["P", 0.3669, 0.1162, 0.3701], ["P", 0.1327, 0.8676, 0.3636], ["P", 0.3822, 0.619, 0.3661], ["P", 0.6326, 0.3767, 0.3654], ["P", 0.8741, 0.1395, 0.3643], ["P", 0.6208, 0.8716, 0.3662], ["P", 0.8826, 0.6277, 0.3652], ["Ga", 0.004, 0.2537, 0.323], ["Ga", 0.2521, 0.0022, 0.3242], ["Ga", 0.0, 0.7492, 0.323], ["Ga", 0.2564, 0.5029, 0.3235], ["Ga", 0.4981, 0.244, 0.3271], ["Ga", 0.7444, 0.0012, 0.3254], ["Ga", 0.5016, 0.7481, 0.3246], ["Ga", 0.7531, 0.5042, 0.3244], ["P", 0.125, 0.125, 0.2836], ["P", 0.375, 0.375, 0.2836], ["P", 0.125, 0.625, 0.2836], ["P", 0.375, 0.875, 0.2836], ["P", 0.625, 0.125, 0.2836], ["P", 0.875, 0.375, 0.2836], ["P", 0.625, 0.625, 0.2836], ["P", 0.875, 0.875, 0.2836], ["Ga", 0.0, 0.0, 0.2431], ["Ga", 0.25, 0.25, 0.2431], ["Ga", 0.0, 0.5, 0.2431], ["Ga", 0.25, 0.75, 0.2431], ["Ga", 0.5, 0.0, 0.2431], ["Ga", 0.75, 0.25, 0.2431], ["Ga", 0.5, 0.5, 0.2431], ["Ga", 0.75, 0.75, 0.2431], ["P", 0.125, 0.375, 0.2026], ["P", 0.375, 0.125, 0.2026], ["P", 0.125, 0.875, 0.2026], ["P", 0.375, 0.625, 0.2026], ["P", 0.625, 0.375, 0.2026], ["P", 0.875, 0.125, 0.2026], ["P", 0.625, 0.875, 0.2026], ["P", 0.875, 0.625, 0.2026], ["Ga", 0.0, 0.25, 0.1621], ["Ga", 0.25, 0.0, 0.1621], ["Ga", 0.0, 0.75, 0.1621], ["Ga", 0.25, 0.5, 0.1621], ["Ga", 0.5, 0.25, 0.1621], ["Ga", 0.75, 0.0, 0.1621], ["Ga", 0.5, 0.75, 0.1621], ["Ga", 0.75, 0.5, 0.1621], ["P", 0.125, 0.125, 0.1215], ["P", 0.375, 0.375, 0.1215], ["P", 0.125, 0.625, 0.1215], ["P", 0.375, 0.875, 0.1215], ["P", 0.625, 0.125, 0.1215], ["P", 0.875, 0.375, 0.1215], ["P", 0.625, 0.625, 0.1215], ["P", 0.875, 0.875, 0.1215], ["Ga", 0.0013, 0.0006, 0.0811], ["Ga", 0.2497, 0.2512, 0.0811], ["Ga", 0.9994, 0.4992, 0.0821], ["Ga", 0.2521, 0.7516, 0.0801], ["Ga", 0.4968, 0.9995, 0.0794], ["Ga", 0.7486, 0.2473, 0.0805], ["Ga", 0.4959, 0.5054, 0.0802], ["Ga", 0.7458, 0.7527, 0.0818], ["P", 0.1236, 0.3768, 0.0415], ["P", 0.3605, 0.1206, 0.0395], ["P", 0.1329, 0.8864, 0.038], ["P", 0.3732, 0.6299, 0.036], ["P", 0.6171, 0.3751, 0.0414], ["P", 0.8748, 0.1184, 0.041], ["P", 0.6221, 0.8682, 0.0397], ["P", 0.8645, 0.6215, 0.0413], ["Ga", 0.9862, 0.2597, 0.0035], ["Ga", 0.2659, 0.9872, 0.9886], ["Ga", 0.025, 0.725, 0.0141], ["Ga", 0.2197, 0.5196, 0.9997], ["Ga", 0.5058, 0.229, 0.0034], ["Ga", 0.7347, 0.0088, 0.0007], ["Ga", 0.4799, 0.7766, 0.9935], ["Ga", 0.764, 0.4704, 0.001], ["O", 0.9605, 0.3809, 0.7682], ["O", 0.4569, 0.8292, 0.6995], ["O", 0.8982, 0.8378, 0.5293], ["La", 0.2659, 0.8761, 0.7319], ["La", 0.4661, 0.7366, 0.8686], ["La", 0.1479, 0.6151, 0.6479], ["O", 0.4519, 0.6114, 0.53], ["O", 0.6851, 0.7414, 0.8703], ["La", 0.1094, 0.9722, 0.8744], ["O", 0.9182, 0.398, 0.4251], ["O", 0.8612, 0.0728, 0.7807], ["O", 0.3419, 0.0828, 0.7466], ["La", 0.7752, 0.4801, 0.7411], ["La", 0.9552, 0.8712, 0.7686], ["O", 0.7326, 0.2494, 0.4549], ["O", 0.7589, 0.2754, 0.7163], ["O", 0.5356, 0.0254, 0.4521], ["La", 0.1072, 0.2722, 0.6246], ["O", 0.2224, 0.1557, 0.8603], ["O", 0.3505, 0.6677, 0.808], ["O", 0.1668, 0.2544, 0.699], ["O", 0.6273, 0.4834, 0.7896], ["O", 0.4896, 0.5099, 0.8819], ["O", 0.2677, 0.4646, 0.9509], ["La", 0.3928, 0.8888, 0.6373], ["O", 0.1577, 0.2536, 0.4544], ["O", 0.0409, 0.2045, 0.9564], ["La", 0.4867, 0.4857, 0.9462], ["La", 0.962, 0.1899, 0.7278], ["La", 0.7335, 0.1409, 0.647], ["O", 0.1101, 0.6358, 0.9794], ["O", 0.3542, 0.8406, 0.434], ["O", 0.2115, 0.9086, 0.8132], ["La", 0.7711, 0.018, 0.84], ["O", 0.7192, 0.7309, 0.4537], ["O", 0.8557, 0.4936, 0.513], ["La", 0.4436, 0.1893, 0.5959], ["La", 0.67, 0.618, 0.5083], ["La", 0.8265, 0.5849, 0.6413], ["O", 0.2148, 0.0273, 0.9394], ["O", 0.7376, 0.9422, 0.9504], ["O", 0.9436, 0.1726, 0.66], ["La", 0.549, 0.0567, 0.9261], ["Ti", 0.3406, 0.6669, 0.5657], ["La", 0.4116, 0.4452, 0.7716], ["O", 0.2046, 0.8235, 0.6672], ["O", 0.7004, 0.0116, 0.7013], ["O", 0.0586, 0.9789, 0.7196], ["O", 0.0884, 0.2496, 0.5384], ["O", 0.8743, 0.3648, 0.9812], ["O", 0.8652, 0.0128, 0.5995], ["O", 0.345, 0.8326, 0.5665], ["O", 0.8306, 0.4176, 0.8575], ["La", 0.6229, 0.371, 0.848], ["Ti", 0.3194, 0.189, 0.704], ["O", 0.6807, 0.1805, 0.8852], ["O", 0.3556, 0.0928, 0.6617], ["La", 0.6612, 0.7987, 0.7111], ["O", 0.4684, 0.953, 0.8736], ["O", 0.2398, 0.055, 0.5112], ["O", 0.2288, 0.7519, 0.8756], ["O", 0.5297, 0.5034, 0.4599], ["La", 0.7303, 0.8592, 0.5872], ["La", 0.3896, 0.0747, 0.8192], ["O", 0.6223, 0.8415, 0.5235], ["La", 0.4318, 0.9318, 0.5097], ["La", 0.5295, 0.2349, 0.4735], ["La", 0.1151, 0.5872, 0.9048], ["La", 0.0266, 0.0078, 0.5485], ["O", 0.5671, 0.0053, 0.6126], ["O", 0.1523, 0.6069, 0.4308], ["O", 0.6965, 0.5263, 0.9555], ["O", 0.1332, 0.7362, 0.7641], ["O", 0.9814, 0.5607, 0.6927], ["La", 0.4576, 0.4591, 0.6615], ["La", 0.6129, 0.1459, 0.7466], ["Ti", 0.2014, 0.7287, 0.8195], ["O", 0.9344, 0.8667, 0.8377], ["O", 0.416, 0.9216, 0.9773], ["O", 0.6563, 0.564, 0.6884], ["La", 0.0193, 0.9401, 0.65], ["O", 0.637, 0.1387, 0.9873], ["O", 0.5107, 0.1231, 0.5281], ["O", 0.5154, 0.7093, 0.9444], ["O", 0.2061, 0.609, 0.539], ["O", 0.3779, 0.3583, 0.4258], ["O", 0.3622, 0.6306, 0.6183], ["O", 0.772, 0.7866, 0.6543], ["O", 0.5858, 0.2958, 0.6265], ["La", 0.319, 0.5122, 0.484], ["O", 0.3142, 0.3407, 0.6253], ["O", 0.4466, 0.2574, 0.9517], ["O", 0.8766, 0.8915, 0.4209], ["O", 0.925, 0.6678, 0.9046], ["O", 0.5956, 0.0111, 0.7972], ["La", 0.9193, 0.3067, 0.4916], ["O", 0.0107, 0.7416, 0.6131], ["La", 0.8527, 0.6416, 0.8376], ["La", 0.9771, 0.6298, 0.5523], ["La", 0.7483, 0.7291, 0.9344], ["O", 0.4462, 0.3003, 0.7142], ["O", 0.4927, 0.2615, 0.805], ["La", 0.1132, 0.5225, 0.7479], ["Ti", 0.2132, 0.2152, 0.5054], ["O", 0.3442, 0.3203, 0.5126], ["O", 0.814, 0.7067, 0.7652], ["O", 0.954, 0.1305, 0.8683], ["O", 0.8942, 0.0976, 0.5044], ["O", 0.0167, 0.4823, 0.6082], ["O", 0.0802, 0.377, 0.8923], ["La", 0.2227, 0.2454, 0.926], ["La", 0.0628, 0.3072, 0.8283], ["O", 0.2999, 0.5286, 0.7095], ["La", 0.8758, 0.2798, 0.9117], ["La", 0.7684, 0.941, 0.4826], ["O", 0.7631, 0.644, 0.5767], ["O", 0.08, 0.6047, 0.8304], ["O", 0.133, 0.0627, 0.6069], ["O", 0.2228, 0.3842, 0.7907]]}, "definitions": "The barrier for holes is the channel's valence edge less the insulator's, and that for electrons is the insulator's conduction edge less the channel's. By our own rule, the glass's valence edge passes over one filled level for every 20 anions, which in oxides usually puts it 0.2 to 0.7 eV under the highest, and with nitrogen can put it further. Its conduction edge passes over up to as many empty levels that are spread over fewer than ten atoms.", "run_times": ["r²SCAN and HSE06 on the channel's crystal in our DFT code (8 atoms): 15 s on 16 vCPUs (AMD EPYC).", "melt, quench and vibrations of the glass with PET-MAD, 6 runs (92 atoms): 1,781 to 1,910 s each on 4 vCPUs (AMD EPYC).", "r²SCAN relaxation of the glass in our DFT code, 6 runs (92 atoms): 167 to 620 s each on 16 vCPUs (AMD EPYC).", "levels of the glass in our DFT code, once with HSE06 and twice with dielectric-dependent PBE0, 6 runs (92 atoms): 241 to 458 s each on 16 vCPUs (AMD EPYC, Intel Xeon).", "melt and quench of the insulator on the channel with PET-MAD, 10 runs (207 atoms): 588 to 1,758 s each on 16 vCPUs (AMD EPYC, Intel Xeon).", "r²SCAN relaxation of the stack in our DFT code, 10 runs (207 atoms): 202 to 767 s each on 16 vCPUs (AMD EPYC, Intel Xeon)."]}